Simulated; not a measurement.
{"formula": "C10H12CuN8S2", "space_group": "P2_1/c", "property": "relaxed structure and formation energy", "method": {"name": "r²SCAN+rVV10", "program": "dft", "known_error": "On molecular and organic crystals with hydrogen in our tests, none with a Hubbard U, it put 14 formation energies 0.1 eV per atom below their measured enthalpies, and made volumes 5% too small, on average. Its competing phases and elements may have used one too. Put on one zero, their energies agreed within 0.13 meV per atom in nine of ten, but about one magnetic run in fifty ended in another state."}, "notes": ["The hull is built from a list of measured and predicted phases of these elements, in the same method. Most of those were relaxed by a learned potential and then loosely by DFT, which in a few left the potential's cell as it was.", "In our tests the cohesive energies of 22 transition metals missed by 0.4 eV per atom on average, and a compound carries its elements' errors in proportion.", "The formation energy leaves out zero-point energy, which matters with so much hydrogen.", "An organic compound can lie far above the hull and still keep, since its bonds change only over high barriers.", "The groups are judged by their atoms' distances, and leave out bonds to metals.", "A label such as C1 counts that element's sites, in the structure's order.", "The formation energy is relative to fcc Cu, graphite, N₂ molecules, H₂ molecules and orthorhombic S₈.", "Our list of phases has no other structure of this formula, so none was compared.", "Without a U, the gap in r²SCAN+rVV10 of a compound with moments on an open d shell can be several times too narrow.", "r²SCAN+rVV10 can choose the wrong magnetic order, or give one to a crystal that really has none."], "caution": "Some of these results are doubtful; see the notes after them.", "values": {"formation_energy_eV_per_atom": 0.007, "energy_above_hull_meV_per_atom": 225, "cohesive_energy_eV_per_atom": 4.65, "band_gap_eV": 1.47, "gap_is_direct": true, "least_direct_gap_eV": 1.47, "density_g_per_cm3": 1.77, "volume_Å3_per_atom": 10.56, "magnetic_order": "ferromagnetic", "kind_of_order_is_decided_in_this_method": false, "net_moment_μB_per_formula_unit": 1.0, "covalent_groups_of_non_metals_per_formula_unit": {"CNS": 2, "C8H12N6": 1}, "dimensions_of_bonding": 1, "is_polar": false, "nearest_neighbours_Å": {"C–H": 1.08, "C–N": 1.18, "C–S": 1.62, "Cu–N": 1.96}, "neighbours": {"Cu": "4 N (2 at 1.96 and 2 at 1.98 Å) [CuN₄ square]", "C1": "1 N at 1.18 Å and 1 S at 1.62 Å (N–C–S 179°)", "C2 and C3": "1 H at 1.08 Å and 2 N at 1.32 to 1.35 Å (N–C–N 109 to 113°)", "C4": "2 H at 1.09 Å (106° apart) and 2 C at 1.52 Å (C–C–C 113°)", "C5": "2 H at 1.09 Å (109° apart), 1 N at 1.46 Å and 1 C at 1.52 Å (N–C–C 112°)", "N1": "1 C at 1.18 Å and 1 Cu at 1.96 Å (C–N–Cu 147°)", "N2": "2 C at 1.33 and 1.35 Å (104° apart) and 1 Cu at 1.98 Å", "N3": "2 C at 1.33 and 1.46 Å and 1 N at 1.35 Å", "N4": "1 C at 1.32 Å and 1 N at 1.35 Å (C–N–N 103°)", "H1, H2, H3, H4, H5 and H6": "1 C at 1.08 to 1.09 Å", "S": "1 C at 1.62 Å"}, "lowest_mixture_of_other_formulas": [{"formula": "C3H6N6", "space_group": "P2_1/c", "share_of_atoms": 0.505, "formation_energy_eV_per_atom": -0.23}, {"formula": "C", "share_of_atoms": 0.202}, {"formula": "(NH4)2S", "space_group": "Fm-3m", "share_of_atoms": 0.194, "formation_energy_eV_per_atom": -0.377, "structure_is_from": "OQMD"}, {"formula": "CuS", "space_group": "R-3m", "share_of_atoms": 0.061, "formation_energy_eV_per_atom": -0.291, "structure_is_from": "our own calculations"}, {"formula": "(NH4)2S5", "space_group": "P2_1/c", "share_of_atoms": 0.038, "formation_energy_eV_per_atom": -0.3, "structure_is_from": "the Materials Project"}], "energy_above_that_mixture_meV_per_atom": 225}, "structure": {"cell": {"a": 9.617, "b": 8.47, "c": 9.047, "beta": 108.9}, "sites": [["Cu", "2a", 0, 0, 0], ["C", "4e", 0.0614, 0.1253, 0.7157], ["C", "4e", 0.2327, 0.7462, 0.5978], ["C", "4e", 0.3057, 0.557, 0.4876], ["C", "4e", 0.4485, 0.0339, 0.424], ["C", "4e", 0.4698, 0.6003, 0.18], ["N", "4e", -0.0054, 0.0737, 0.7934], ["N", "4e", 0.1884, 0.6096, 0.525], ["N", "4e", 0.3708, 0.7278, 0.1033], ["N", "4e", 0.4197, 0.6526, 0.5339], ["H", "4e", 0.1681, 0.6756, 0.1437], ["H", "4e", 0.3082, 0.0526, 0.9278], ["H", "4e", 0.3739, 0.5574, 0.857], ["H", "4e", 0.3784, 0.1255, 0.4476], ["H", "4e", 0.4017, 0.5107, 0.2096], ["H", "4e", 0.4537, 0.1478, 0.2121], ["S", "4e", 0.1518, 0.1928, 0.6066]], "relaxed_in": "r²SCAN+rVV10", "before_relaxation": {"source": "a measured one from the Crystallography Open Database", "space_group": "P2_1/c", "cell": {"a": 9.565, "b": 8.558, "c": 9.42, "beta": 106.29}, "sites": [["Cu", "2a", 0, 0, 0], ["C", "4e", 0.072, 0.1298, 0.7247], ["C", "4e", 0.2309, 0.7464, 0.5977], ["C", "4e", 0.3113, 0.5586, 0.4981], ["C", "4e", 0.4507, 0.0316, 0.4274], ["C", "4e", 0.4648, 0.5974, 0.1736], ["N", "4e", 0.0169, 0.0767, 0.8088], ["N", "4e", 0.1901, 0.6107, 0.5312], ["N", "4e", 0.3696, 0.7265, 0.1041], ["N", "4e", 0.4237, 0.6529, 0.5408], ["H", "4e", 0.1718, 0.6877, 0.1341], ["H", "4e", 0.3145, 0.0354, 0.9496], ["H", "4e", 0.3879, 0.5518, 0.8762], ["H", "4e", 0.3892, 0.113, 0.449], ["H", "4e", 0.4064, 0.5151, 0.199], ["H", "4e", 0.4672, 0.1341, 0.2356], ["S", "4e", 0.1507, 0.1984, 0.6056]]}}, "measured": ["Measured at 193 K: a = 9.565 Å, b = 8.558 Å, c = 9.420 Å and β = 106.29° (Zhu et al., CrystEngComm, 2011; COD 7215386). The relaxed volume is 5.8% smaller. In the measured cell, the relaxed fractional coordinates put every atom within 0.26 Å of its measured place."], "notes_on_the_results": {"notes": ["DFT reaches this structure both by itself and after a learned potential has taken the relaxation's first steps. No distortion of lower symmetry was looked for, except any that an order of spins or orbitals brings, so the crystal may be unstable against one.", "The lowest orders that were compared lie within 1 meV per magnetic atom of each other, so in this method the crystal would order only below about 10 K, if at all, unless other pairs of spins couple more strongly.", "Its volume ends 6% smaller than in the measured structure from which it began. The calculation leaves out thermal and zero-point expansion.", "The strongest bonds, judged by their lengths, form chains, and the shortest contact between those is H–H at 2.48 Å. Between atoms other than H it is Cu–S at 2.99 Å.", "The CuS in the mixture lies 8 meV per atom below a measured form, which is in space group P6_3/mmc (COD 9009723).", "The magnetic order is undecided, since the lowest states are too close to rank with confidence.", "The band gap is direct, at the zone-boundary point k = (0.5, 0.5, −0.5). Both edges of the gap belong to the minority spin. The conduction bands are as low at the zone-boundary point k = (0, 0, 0.5), to within 0.01 eV. Here k is in the reciprocal axes of the conventional cell."]}, "run_times": {"relaxation_and_ground_state": ["The learned potential PET-MAD, first guess at the structure, which DFT may not use (66 atoms): 19 s on 4 vCPUs (Intel Xeon).", "r²SCAN+rVV10 single point, 12 runs: from 9 s (66 atoms, 12 k-points, light settings) to 33 s (132 atoms, 9 k-points, spin-polarised, light settings) on 16 vCPUs (AMD EPYC), summing to 3.7 min.", "r²SCAN+rVV10 relaxation, 6 runs (spin-polarised): from 46 s (66 atoms, 12 k-points, 11 steps) to 2.8 min (132 atoms, 32 k-points, 2 steps) on 16 vCPUs (AMD EPYC), summing to 8.6 min.", "r²SCAN+rVV10 single point with band energies, 2 runs (66 atoms, 64 k-points, spin-polarised): 46 s (bands at 46 k-points) and 77 s (bands at 50 k-points) on 16 vCPUs (AMD EPYC).", "Together these used 3.8 vCPU-hours."]}}